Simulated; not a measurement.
{"formula": "Mn5Co6Al", "space_group": "Cmmm", "property": "electric field gradients and quadrupole couplings", "method": {"name": "r²SCAN", "program": "dft", "known_error": "In our tests on 74 crystals, none a known magnet or with a U, 83 quadrupole couplings lay typically 10% from the measured ones, but small ones can be far off, and in four salts with nearly degenerate d orbitals Fe's Mössbauer splittings were mostly 1.6 to 3 times too large."}, "notes": ["The gradients are for atoms at rest. Vzz is the tensor's principal value of largest size. A coupling is the size of eQVzz/h, for the isotope's tabulated quadrupole moment Q (Stone, IAEA, INDC(NDS)-0833, 2021). A site's number counts its element's sites in the structure's order.", "The gradients are those of the magnetic state, whose order, uneven filling of the orbitals or slight distortion can give a site a gradient or an asymmetry that the structure's symmetry forbids. Where it makes a site's atoms differ, the largest is given. An NQR line leaves out the hyperfine field of that order, which would split it.", "The remaining notes are on the crystal's structure and ground state.", "r²SCAN puts the magnetic metals Cr, Fe and Co too low in energy beside many of their compounds, so one that has been made can seem unstable, most of all where that element is among its competing phases.", "r²SCAN can give a metal moments that are too large, or that the real one lacks, and can choose the wrong order."], "caution": "Some of these results are doubtful; see the notes after them.", "structure": {"cell": {"a": 4.005, "b": 12.028, "c": 5.683}, "sites": [["Mn", "2a", 0, 0, 0], ["Mn", "4i", 0, 0.3335, 0], ["Mn", "4j", 0, 0.3354, 0.5], ["Co", "4l", 0, 0.5, 0.244], ["Co", "8n", 0, 0.1682, 0.2484], ["Al", "2d", 0, 0, 0.5]], "relaxed_in": "r²SCAN", "starting_structure": "a calculated one from the Alexandria database"}, "values": {"sites": {"Mn1": {"Vzz_1e21_V_per_m2": 1.33, "asymmetry": 0.15, "isotope": "55Mn", "quadrupole_coupling_size_MHz": 10.6, "highest_NQR_line_MHz": 3.17}, "Mn2": {"Vzz_1e21_V_per_m2": -0.25, "asymmetry": 0.55, "isotope": "55Mn", "quadrupole_coupling_size_MHz": 1.98, "highest_NQR_line_MHz": 0.564}, "Mn3": {"Vzz_1e21_V_per_m2": -0.59, "asymmetry": 0.4, "isotope": "55Mn", "quadrupole_coupling_size_MHz": 4.72, "highest_NQR_line_MHz": 1.38}, "Co1": {"Vzz_1e21_V_per_m2": -1.76, "asymmetry": 0.49, "isotope": "59Co", "quadrupole_coupling_size_MHz": 17.9, "highest_NQR_line_MHz": 3.74}, "Co2": {"Vzz_1e21_V_per_m2": -0.53, "asymmetry": 0.83, "isotope": "59Co", "quadrupole_coupling_size_MHz": 5.37, "highest_NQR_line_MHz": 1.07}, "Al": {"Vzz_1e21_V_per_m2": 0.06, "asymmetry": 0.55, "Vzz_axis": "along c", "isotope": "27Al", "quadrupole_coupling_size_MHz": 0.209, "highest_NQR_line_MHz": 0.06}}}, "ground_state": {"method": "r²SCAN", "program": "dft", "energy_above_hull_meV_per_atom": 50, "magnetic_order": "ferromagnetic"}, "notes_on_the_results": {"notes": ["By Löwdin's projections, Al's p orbital along the axis of Vzz holds 0.94 electrons, and the two across it 0.95 each on average. These counts move charge from anions to cations, so they compare only between sites with like neighbours, and to about 0.03 electron. In our tests an imbalance of under 0.2 electron followed the gradient poorly.", "At Mn1, Mn2, Mn3, Co1 and Co2, a coarser mesh of k-points may change the gradient by up to a quarter, or by 0.04 × 10²¹ V/m² where it is small.", "Where the asymmetry is near 1, Vzz's sign and axis say little."]}, "run_times": {"this_property": ["r²SCAN single point with electric field gradients, 2 runs (12 atoms, spin-polarised): 50 s (576 k-points) and 72 s (1,344 k-points) on 16 vCPUs (AMD EPYC).", "r²SCAN single point (12 atoms, 576 k-points, spin-polarised): 61 s on 16 vCPUs (AMD EPYC).", "Together these used 49 vCPU-minutes."]}}